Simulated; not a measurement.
{"formula": "ZnSe", "space_group": "P6_3mc", "property": "point defect", "of": {"defect": "Al on Zn's site"}, "method": {"name": "HSE06 supercell at one k-point, with the atoms held where r²SCAN left them after a search in PBEsol, and corrected for its size", "program": "VASP 6.6.1, with our DFT code for the band gap and the permittivities, and pydefect 0.10.1 for the correction", "known_error": "Twenty donors' levels were 0.13 eV from measured ones on average, but the eight deeper than 0.1 eV were 0.3 off and the worst 1.2."}, "notes": ["Charges from +1 to −1 were calculated, in a supercell of 48 atoms whose images lie 10.4 Å apart. There, at one mean-value k-point, away from Γ, VASP relaxed ten defect structures with PBEsol, and then, with r²SCAN, the best at each charge that the defect held. A relaxation stops, often at its first step in the second functional, once it is predicted to gain under 4 meV more in the first or 8 meV in the second, and that gain is counted. One that runs out of steps may have up to 50 meV left. The size correction (after Kumagai and Oba) uses a static permittivity of 9.1 to 9.6 by axis.", "Only the nearest neighbours are listed, so longer bonds may be left out.", "The remaining notes are on the crystal's structure and ground state.", "The gap in r²SCAN is typically 20 to 30% too narrow, by our tests."], "caution": "Some of these results are doubtful; see the notes after them.", "structure": {"cell": {"a": 4, "c": 6.57}, "sites": [["Zn", "2b", "1/3", "2/3", 0], ["Se", "2b", "1/3", "2/3", 0.374]], "relaxed_in": "r²SCAN", "starting_structure": "a measured one from the Crystallography Open Database"}, "values": {"host_band_gap_eV": 2.46, "stable_charges": [1, 0], "transition_levels": [{"charges": "+1/0", "above_valence_band_eV": 2.43, "below_conduction_band_eV": 0.02, "kind": "shallow donor"}]}, "measured": ["Measured on ZnSe (F-43m): defect level below the conduction band 0.0263 eV (for Al, shallow donor).", "Measured on ZnSe (F-43m): defect level below the conduction band 26.3 meV, or 0.0263 eV (for Al, donor, Zn site).", "Measured on ZnSe (F-43m): defect level below the conduction band 26.3 meV (for Al, donor, Zn site).", "Measured on ZnSe (F-43m): defect level below the conduction band 26 meV, or 0.026 eV (for Al, donor, cation site).", "Measured on ZnSe (F-43m): defect level below the conduction band 26.3 meV (for Al, donor)."], "ground_state": {"method": "r²SCAN", "program": "our DFT code", "energy_above_hull_meV_per_atom": 0, "magnetic_order": "none"}, "notes_on_the_results": {"notes": ["VASP then ran HSE06 on two of the defect's structures and on the perfect cell, with the atoms held. Those are the states that were stable in r²SCAN or might become so, and the hybrid hasn't tested any other charge. The valence-band top is the perfect cell's highest level, moved by r²SCAN's step from its k-point to the true top, and the gap of 2.5 eV is HSE06's by our DFT code.", "As the Fermi level rises through the gap, the defect's charge goes from +1 to 0. (+1/0) is shallow: no deeper state of its electron was found, and a hydrogen-like model with a calculated band mass of 0.14 free-electron masses binds it by roughly 0.022 eV. No negative state was found to be stable in the gap.", "Counting from the valence-band top, the study from r²SCAN's energies, in the same gap, has (+1/0) shallow, about 0.022 eV from the conduction-band bottom by a hydrogen-like model.", "At a charge of +1, it has 4 Se at 2.40 Å, where Zn had 4 Se at 2.45 Å.", "In HSE06 some of the charge is in a band at a charge of 0, so that state is left out.", "These further numbers aren't settled. A state at a charge of 0 isn't counted, since some of the charge is in a band. If it is counted, then by HSE06's own states, at +1 and 0, (+1/0) lies 0.78 eV inside the conduction band. The energy of so spread an electron depends on the cell. At its one k-point, the perfect crystal's lowest empty level lies 1.16 eV above the conduction-band bottom, and the electron gains up to 0.12 eV by exchange with itself.", "A shallow level's depth isn't the hybrid's own, since the model takes its mass and permittivity from the study in r²SCAN. HSE06 often makes so wide a gap too narrow, by a few tenths of an eV or, in the widest, by over 2 eV, so levels may lie further from one edge or both than is given, and one just inside the true gap may be missed.", "Another form of this crystal is 4 meV per atom lower, so this one may be unstable to a distortion that this supercell can't hold."]}, "run_times": {"this_property": ["Our DFT code, r²SCAN single point (4 atoms, 144 k-points): 6 s on 4 vCPUs (AMD EPYC).", "Our DFT code, HSE06 single point (4 atoms, 144 k-points): 9 s on 16 vCPUs (AMD EPYC).", "Our DFT code, r²SCAN single point with band energies (4 atoms, 245 k-points, bands at 4 k-points): 7 s on 4 vCPUs (AMD EPYC).", "Our DFT code, r²SCAN DFPT Γ-point phonons, permittivity and Born charges with their ground state (4 atoms, 196 k-points, further k-points of its own for the field's response): 37 s on 4 vCPUs (AMD EPYC).", "pydefect, finite-size charge corrections, 11 runs: 2 to 3 s each on 4 vCPUs, summing to 23 s.", "Its runs, timed or not, include those on the perfect crystal, and the semilocal search for the defect's structures."]}}